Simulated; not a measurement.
{"formula": "Ba2ZnIn3Sn4", "space_group": "P-4m2", "property": "orbital make-up of the electronic states", "method": {"name": "r²SCAN, with Löwdin's projections of the states", "program": "our DFT code", "known_error": "In our tests on 61 crystals, our DFT code and VASP agreed within 0.05 eV on a centre and 1 point on a share nine times in ten, but another choice of orbitals often changes a share by 10 to 60% of itself, and typically moves a centre by 0.1 eV, or by 0.3 for an early metal's d and 0.7 for a metal's p."}, "notes": ["Our DFT code projects the states on free atoms' orbitals, made orthogonal by Löwdin's method, and our own script averages over energy, so counts and shares are approximate.", "A shell's centre is the mean energy of the middle 80% of its filled states, over all its element's atoms, and its marks are the means around their 10% and 90% points. Its count includes its share of the bonds, so a formally empty shell has one too.", "In our tests against measurement (in arXiv:1505.05245 and arXiv:2007.11150), r²SCAN put the d states of Zn and Cd 1.6 to 3.2 eV too high.", "Energies are from the Fermi level, and states are counted down to −17 eV. A shell may have gaps between its marks, so its centre is a mean and needn't be a level. Weight in a distant band can pull a mark far out, and the centre too.", "Densities of states are of both spins, and are converged to about 5%, except beside narrow peaks and in dips. Those at the Fermi level are averaged over about 0.1 eV, so beside a steep edge they take in its tail.", "The rest of the states lies in shells that aren't named, such as most elements' outer s, or in no orbital, as between the atoms. Most metals' empty p shells aren't projected on, so their neighbours' counts and shares take in part of that weight.", "The empty d shell of Ba is projected on for the shares, and not for the counts.", "The d shell of Ba is wide enough to take in part of the neighbours' states, so its weight at the Fermi level can be too high.", "These states are calculated without spin–orbit coupling, which would split Ba 5p, In 5p and Sn 5p.", "The remaining notes are on the crystal's structure and ground state.", "r²SCAN puts grey tin, the reference for Sn, about 0.1 eV per atom too far below white tin, the metal (against the real difference in Mehl et al., arXiv:2010.07168). So a metal's formation energy can be about 0.1 eV too high for each Sn atom, as our fit to measured intermetallics also finds, with a wide scatter. That changes its energy above the hull only where elemental Sn is a competing phase."], "values": {"filled_shells": {"Ba 5p": {"electrons_per_atom": 6.0, "centre_eV": -14.65, "lower_mark_eV": -14.7, "upper_mark_eV": -14.6}, "Zn 3d": {"electrons_per_atom": 10.0, "centre_eV": -7.51, "lower_mark_eV": -7.7, "upper_mark_eV": -7.3}, "In 5s": {"electrons_per_atom": 1.2, "centre_eV": -6.13, "lower_mark_eV": -9.4, "upper_mark_eV": -2.2}, "In 5p": {"electrons_per_atom": 2.2, "centre_eV": -3.72, "lower_mark_eV": -8.6, "upper_mark_eV": -1.0}, "Sn 5s": {"electrons_per_atom": 1.5, "centre_eV": -7.42, "lower_mark_eV": -9.5, "upper_mark_eV": -2.7}, "Sn 5p": {"electrons_per_atom": 3.1, "centre_eV": -2.78, "lower_mark_eV": -6.6, "upper_mark_eV": -0.8}}, "states_at_the_fermi_level_per_eV_per_atom": 0.26, "mean_states_per_eV_per_atom_in_ranges_from_the_fermi_level": {"−1.5 to 0 eV": 0.38, "−0.3 to 0 eV": 0.26, "0 to 0.3 eV": 0.29, "0 to 1.5 eV": 0.49}, "shares_at_the_fermi_level_percent": {"Sn 5p": 40, "In 5p": 20, "Ba 5d": 13, "In 5s": 9, "Sn 5s": 7, "the rest": 11}, "states_at_the_fermi_level_per_eV_per_atom_of_its_element": {"Ba 5d": 0.17, "Zn 3d": 0.003, "In 5s": 0.08, "In 5p": 0.17, "Sn 5s": 0.046, "Sn 5p": 0.26}}, "structure": {"cell": {"a": 5.245, "c": 11.028}, "sites": [["Ba", "2g", 0, 0.5, 0.2441], ["Zn", "1a", 0, 0, 0], ["In", "1b", 0.5, 0.5, 0], ["In", "2g", 0, 0.5, 0.6262], ["Sn", "1c", 0.5, 0.5, 0.5], ["Sn", "1d", 0, 0, 0.5], ["Sn", "2g", 0, 0.5, 0.8834]], "relaxed_in": "r²SCAN", "starting_structure": "a calculated one from the Alexandria database"}, "ground_state": {"method": "r²SCAN", "program": "our DFT code", "energy_above_hull_meV_per_atom": 41, "magnetic_order": "none"}, "notes_on_the_results": {"notes": ["Within 1.5 eV of the Fermi level the density of states, per eV and atom and averaged over about 0.1 eV, is highest (0.68) at the upper end of that range. Within 1.5 eV of the Fermi level it is lowest (0.23) at −0.10 eV."]}, "run_times": {"this_property": ["Our DFT code, r²SCAN single point with density of states, 2 runs (10 atoms, 196 k-points, 1,014-point k-mesh for the density of states): 37 to 41 s each on 16 vCPUs (AMD EPYC).", "Of these, the runs added for the analysis of the shells (methods run: r²SCAN) used 9.9 vCPU-minutes.", "Of these, the runs added for the analysis of the Fermi level (methods run: r²SCAN) used 11 vCPU-minutes.", "A calculation may also rest on runs that weren't added for it."]}}